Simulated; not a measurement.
{"formula": "CaTiSiO5", "space_group": "C2/c", "property": "relaxed structure and ground state", "method": {"name": "MS2", "program": "VASP 6.6.1", "in_general": "The crystal is relaxed with density functional theory in VASP, a plane-wave PAW code, using MS2, a meta-GGA functional, with spin. DFT starts from a learned potential's guess (PET-MAD or PET-OMat) where that lies near the starting structure, and from the starting structure too where the guess goes far. A few collinear magnetic orders are tried wherever a moment survives, and the relaxation keeps the starting symmetry unless such an order lowers it. All this is at 0 K, for perfectly ordered crystals, without zero-point energy, spin–orbit coupling, a Hubbard U or long-range dispersion forces. VASP gives the energies, forces and stresses, and our own optimiser moves the atoms and the cell, with the stress corrected for the finite cutoff. In our tests, runs on one structure settled in states up to 0.17 eV per atom apart, and volumes were up to 8% too small."}, "structure": {"cell": {"a": 6.578, "b": 8.695, "c": 7.044, "beta": 113.88}, "sites": [["Ca", "4e", 0, 0.3297, 0.25], ["Ti", "4a", 0, 0, 0], ["Si", "4e", 0, 0.6813, 0.25], ["O", "4e", 0, 0.0702, 0.25], ["O", "8f", 0.1013, 0.2126, 0.6166], ["O", "8f", 0.1854, 0.4352, 0.9102]], "relaxed_in": "MS2", "starting_structure": "a calculated one from the Materials Project", "before_relaxation": {"space_group": "C2/c", "cell": {"a": 6.637, "b": 8.791, "c": 7.118, "beta": 113.81}, "sites": [["Ca", "4e", 0, 0.3293, 0.25], ["Ti", "4a", 0, 0, 0], ["Si", "4e", 0, 0.6809, 0.25], ["O", "4e", 0, 0.0692, 0.25], ["O", "8f", 0.1004, 0.2129, 0.6161], ["O", "8f", 0.1856, 0.4358, 0.9088]]}}, "values": {"volume_Å3_per_atom": 11.51, "density_g_per_cm3": 3.53, "formation_energy_eV_per_atom": -3.148, "band_gap_eV": 3.4, "least_direct_gap_eV": 3.51, "magnetic_order": "none"}, "measured": ["Measured at 298 K, in space group P2_1/c: a = 6.562 Å, b = 8.714 Å, c = 7.068 Å and β = 113.82° (Taylor and Brown, American Mineralogist 61, 435, 1976; COD 9000509). The relaxed volume is 0.4% smaller. The relaxed crystal is more symmetric than the measured one: its cell's shape differs by strains of up to 0.4%, and its atoms are displaced by up to 0.10 Å. The measured crystal has twice as many atoms in its primitive cell."], "notes_on_the_results": {"notes": ["Relaxed CaTiSiO₅: space group C2/c, 16 atoms in the primitive cell, 11.51 Å³ per atom, 3.53 g/cm³", "Neighbours: Ca has 9 O (7 at 2.26 to 2.60 and 2 at 3.23 Å) and 1 Si at 3.06 Å [2 more O at 3.57 Å]. Ti has 6 O (2 at 1.86, 2 at 1.98 and 2 at 2.02 Å) [TiO₆ octahedron]. Si has 4 O (2 at 1.63 and 2 at 1.64 Å) [SiO₄ tetrahedron, angles 103 to 112°]. O1 has 2 Ti at 1.86 Å (142° apart) and 1 Ca at 2.26 Å. O2 has 1 Si at 1.64 Å, 1 Ti at 2.02 Å (Si–O–Ti 127°) and 2 Ca at 2.43 and 2.60 Å. O3 has 1 Si at 1.63 Å, 1 Ti at 1.98 Å (Si–O–Ti 142°) and 2 Ca at 2.41 and 3.23 Å. The shortest Ti–Si distance is 3.28 Å, Ca–Ti 3.36 Å, Ti–Ti 3.52 Å, Si–Si 3.91 Å and Ca–Ca 3.97 Å.", "Formation energy: −3.148 eV per atom, from fcc Ca (space group Fm-3m), hcp Ti (space group P6_3/mmc), Si (space group Fd-3m) and O₂ molecules.", "Magnetism: no moments survive from a start with parallel spins.", "Band gap (MS2): 3.40 eV, indirect, from a point near k = (0.38, 0, −0.23) to Γ. The least direct gap is 3.51 eV, at a point near k = (0, 0.22, 0). Here k is in the reciprocal axes of the conventional cell."]}, "run_times": {"this_calculation": ["The learned potential PET-MAD, first guess at the structure, which DFT may not use (16 atoms): 13 s on 4 vCPUs (AMD EPYC).", "VASP, MS2 single point (16 atoms, 30 k-points, spin-polarised, light settings): 4.0 min on 4 vCPUs (AMD EPYC).", "VASP, MS2 single point (16 atoms, 120 k-points): 2.4 min on 16 vCPUs (AMD EPYC).", "The learned potential PET-OMat, finite-difference Hessian to precondition DFT's relaxation (16 atoms): 12 s on 4 vCPUs (AMD EPYC).", "VASP, MS2 relaxation (16 atoms, 30 k-points, 3 steps): 3.0 min on 16 vCPUs (AMD EPYC).", "VASP, MS2 single point with band energies (16 atoms, 48 k-points, bands at 168 k-points): 10 min on 16 vCPUs (AMD EPYC).", "Together these used 4.5 vCPU-hours."]}}